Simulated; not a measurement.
{"formula": "CsLa2Ag3S5", "space_group": "Cmcm", "property": "refractive index and optical absorption", "method": {"name": "r²SCAN+rVV10 by independent particles, moved to HSE06's gap, without excitons, local fields, phonons or spin–orbit coupling", "program": "dft", "known_error": "In our tests on 54 crystals with direct gaps over 1.2 eV, it missed the refractive index measured below the gap by 3% on average, while Abbe numbers were about a quarter too high, and absorption near the edge was often only half the measured."}, "notes": ["r²SCAN+rVV10 misplaces the f levels of La, so the transitions from or to them are unreliable.", "The onsets share the error of HSE06's gap. In our tests on 80 compounds of Cu or Ag, HSE06 missed the measured gap by 0.35 eV on average, and was usually too narrow.", "The remaining notes are on the crystal's structure and ground state.", "r²SCAN+rVV10 puts Cu's and Ag's filled d levels too high, so such a compound's gap is typically 0.6 to 1.1 eV too narrow, and can close."], "values": {"refractive_index_at_long_wavelengths": 2.45, "electronic_permittivity": 6.03, "refractive_index_at_589_nm": 2.63, "refractive_index_at_589_nm_by_polarisation": {"along a": 2.62, "along b": 2.57, "along c": 2.69}, "birefringence_at_long_wavelengths": 0.09, "birefringence_at_589_nm": 0.122, "abbe_number": null, "onset_of_direct_absorption_at_1_per_μm_eV": 2.8, "onset_above_band_gap_eV": 0.1, "onset_of_direct_absorption_at_10_per_μm_eV": 3.49, "direct_absorption_at_589_nm_per_μm": 0, "efficiency_of_an_ideal_solar_cell_0.5_μm_thick_by_direct_absorption_percent": 6.9}, "structure": {"cell": {"a": 4.275, "b": 14.834, "c": 17.516}, "sites": [["Cs", "4c", 0, 0.0678, 0.25], ["Ag", "4c", 0, 0.3488, 0.25], ["Ag", "8f", 0, 0.417, 0.5429], ["La", "8f", 0, 0.1904, 0.5954], ["S", "4c", 0, 0.7552, 0.25], ["S", "8f", 0, 0.1757, 0.0687], ["S", "8f", 0, 0.4354, 0.1174]], "relaxed_in": "r²SCAN+rVV10", "starting_structure": "a guess, made by putting other elements into another crystal's structure, and relaxing or resizing it with learned potentials"}, "ground_state": {"method": "r²SCAN+rVV10", "program": "dft", "energy_above_hull_meV_per_atom": 0, "magnetic_order": "none"}, "notes_on_the_results": {"notes": ["Every transition is moved up by 0.63 eV, which makes the least direct gap 2.70 eV, as in HSE06. That is also its band gap.", "The transition across r²SCAN+rVV10's least direct gap, at Γ, is allowed: its Kane energy 2|p|²/m is 1.20 eV, as a mean over polarisations (3.6 along a, 0.00 along b and 0.00 along c). Another strong transition lies only 0.09 eV higher, and isn't counted.", "Some polarisation reaches 1 per μm at 2.74 eV, and at 2.99 eV all of them do, a spread of 0.26 eV. By axis, it is first reached at 2.74 eV along a, 2.79 eV along b and 2.99 eV along c.", "Up to 10 eV, the mean ε₂, smoothed by 0.1 eV, has peaks of 7.7 at 4.9 eV and 6.1 at 8.1 eV.", "The mean index rises by 0.1674 from 656 to 486 nm, for an Abbe number of 9.7, which doesn't count, since the crystal absorbs at or near those wavelengths.", "Sunlight (AM1.5G) offers 4.0 mA/cm² above the band gap of 2.70 eV, of which a film 500 nm thick on a mirror, with no reflection at its front, absorbs 3.1. With only the radiative loss of a perfect absorber with that gap, a film's efficiency would be 6.9%."]}, "run_times": {"this_property": ["HSE06 single point with band energies (22 atoms, 20 k-points, bands at 4 k-points): 50 s on 32 vCPUs (Intel Xeon).", "r²SCAN+rVV10 single point with independent-particle optics (22 atoms, 40 k-points, 20-point k-mesh for the optics, 267 bands, k·p interpolation between the k-points): 3.3 min on 4 vCPUs (Intel Xeon).", "r²SCAN+rVV10 single point with independent-particle optics (22 atoms, 40 k-points, 1 k-point for the optics, 87 empty bands): 70 s on 4 vCPUs (Intel Xeon).", "Together these used 45 vCPU-minutes."]}}